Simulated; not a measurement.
{"film": "amorphous In–Ga–Zn oxide (In:Ga:Zn = 3:1:1)", "defect": "none", "method": "Plane-wave PAW DFT in VASP 6.6.1, with the potentials In_d, Ga_d_GW, Zn, O and H, at 450 eV, in a periodic amorphous cell of about 72 metal atoms, made self-consistent at the one k-point (¼, ¼, ¼). Each run begins with a rough one in PBEsol, which in a charged cell gives a BRMIX warning, as it starts from neutral atoms. Every run is a single point at a structure that r²SCAN relaxed in our DFT code, in a cell that a learned potential had quenched. The O K edge is the absorption of X-rays by one O's 1s electron, in the dipole approximation, as the mean of three polarisations. The cell is made self-consistent, without spin, with a whole 1s electron or half of one taken from that O and from the cell, in the meta-GGA r²SCAN or LAK. With that density held, the empty levels are found at four special k-points. A line's energy is its level, plus the cost in total energy of the whole hole in the same functional, plus one constant for each method, which puts crystalline ZnO's highest peak at 537.6 eV, the median of seven published spectra, which span 1.1 eV. Lines are Gaussians, 1 eV wide at half height, and there are no vibrations or excitations of a second electron. Everything is for 528 to 548 eV. The edge is where the cross-section first reaches 0.25 Mb, the mean energy is weighted by it, and a peak is a maximum that stands out by 3% of the highest. An initial-state shift is the depth of r²SCAN's 1s level with no hole, less the mean in the perfect cell. The O were drawn at random. In, Ga and Zn count as bonded to O within 2.65, 2.35 and 2.5 Å, and to H within 2.45, 2.2 and 2.25, and H to O within 1.3.", "film's_making": "The film is modelled by 8 cubic, periodic and stoichiometric cells of 168 atoms, with no surface and no hydrogen of their own. A learned potential cooled each from a melt, at 10 K/ps from 1,900 to 700 K, at no pressure. r²SCAN relaxed the cells to zero pressure, though a cube keeps a shear stress of about 1 GPa, and aged them: it put a vacancy (neutral, and +2) or a proton at each O, or a hydride beside each metal atom, relaxed, undid that and relaxed again, and kept any form that was over 0.04 eV lower with no O–O or metal–metal bond. A wider search can still find lower ones. A sputtered or ALD film isn't made so, and its structure may differ.", "known_errors": "At three sites in r²SCAN with a whole hole, a 3×3×3 mesh in place of the four k-points changed the cross-section by 1% on average, and moved the edge and peaks by at most 0.1 eV, though a faint peak can come or go. No larger cell was tried, and no second code has repeated a spectrum.", "lab_check": "Six measured peaks of crystalline β-Ga₂O₃, In₂O₃ and Mg(OH)₂ were compared with our nearest ones. On the scale that we had fixed beforehand, from the highest peaks of ZnO and MgO, r²SCAN's with a whole hole were 1.0 eV off on average, or 30% of the peaks' spacing, which misses our bar of 15%. That matched different peaks of MgO, so after seeing the spectra we set the scale here on ZnO alone. On it the miss is 0.5 eV (15%) with a whole hole in either functional, which is no fresh test. Half a hole does as well on the oxides, but gives no separate first peak in the hydroxide. The heights weren't checked, and we found no measured spectrum of a film like these or of a defect.", "series": "O K edges: perfect cells of amorphous In–Ga–Zn oxide (In:Ga:Zn = 3:1:1)", "cell": {"name": "cell 2", "atoms": "In42 Ga14 Zn14 O98", "side_Å": 12.91, "film's_density_g/cm³": 6.27}, "atoms": [{"O": "atom 91", "neighbours_(and_how_many_O_each_metal_has)": "Zn at 1.99 Å (4 O), In at 2.14 Å (6 O), In at 2.23 Å (6 O), In at 2.35 Å (6 O)", "initial-state_shift_in_r²SCAN_eV": -0.41, "cross-section_in_Mb_at_every_0.5_eV_from_528_eV": {"r²SCAN, whole hole": "0.00 0.00 0.00 0.00 0.01 0.03 0.08 0.18 0.34 0.57 0.88 1.03 0.89 0.73 0.75 0.78 0.76 0.83 0.93 0.93 0.73 0.54 0.50 0.57 0.57 0.48 0.42 0.39 0.37 0.36 0.35 0.29 0.24 0.24 0.24 0.26 0.32 0.36 0.36 0.39 0.43"}, "peaks_in_eV_(and_Mb)": {"r²SCAN, whole hole": "533.4 (1.03), 537.2 (0.95), 539.7 (0.59)", "r²SCAN, half a hole": "533.4 (0.98), 537.2 (1.19), 539.4 (0.77)", "LAK, whole hole": "533.4 (1.03), 537.2 (0.91), 539.8 (0.58)"}, "edge_eV": {"r²SCAN, whole hole": 531.74, "r²SCAN, half a hole": 531.6, "LAK, whole hole": 531.74}, "mean_energy_eV": {"r²SCAN, whole hole": 538.21, "r²SCAN, half a hole": 538.38, "LAK, whole hole": 538.21}}, {"O": "atom 113", "neighbours_(and_how_many_O_each_metal_has)": "In at 2.06 Å (6 O), In at 2.15 Å (5 O), In at 2.19 Å (5 O)", "initial-state_shift_in_r²SCAN_eV": -0.45, "cross-section_in_Mb_at_every_0.5_eV_from_528_eV": {"r²SCAN, whole hole": "0.00 0.00 0.00 0.01 0.03 0.13 0.36 0.76 1.06 1.05 0.77 0.49 0.36 0.35 0.40 0.42 0.43 0.50 0.57 0.64 0.76 0.84 0.80 0.69 0.58 0.48 0.43 0.46 0.49 0.47 0.42 0.38 0.36 0.37 0.39 0.36 0.35 0.35 0.35 0.37 0.37"}, "peaks_in_eV_(and_Mb)": {"r²SCAN, whole hole": "532.2 (1.10), 538.5 (0.84), 542.0 (0.49)", "r²SCAN, half a hole": "532.5 (1.26), 538.6 (1.00)", "LAK, whole hole": "532.1 (1.02), 538.5 (0.82), 542.1 (0.47), 544.9 (0.39)"}, "edge_eV": {"r²SCAN, whole hole": 530.81, "r²SCAN, half a hole": 530.69, "LAK, whole hole": 530.67}, "mean_energy_eV": {"r²SCAN, whole hole": 538.33, "r²SCAN, half a hole": 538.39, "LAK, whole hole": 538.28}}, {"O": "atom 122", "neighbours_(and_how_many_O_each_metal_has)": "Ga at 1.95 Å (5 O), Zn at 2.00 Å (4 O), In at 2.10 Å (5 O), In at 2.35 Å (6 O)", "initial-state_shift_in_r²SCAN_eV": 0.43, "cross-section_in_Mb_at_every_0.5_eV_from_528_eV": {"r²SCAN, whole hole": "0.00 0.00 0.00 0.00 0.00 0.01 0.05 0.12 0.21 0.36 0.57 0.84 1.15 1.37 1.25 0.91 0.61 0.48 0.53 0.66 0.69 0.67 0.72 0.71 0.61 0.53 0.52 0.54 0.50 0.44 0.36 0.31 0.30 0.30 0.31 0.32 0.33 0.33 0.34 0.38 0.40"}, "peaks_in_eV_(and_Mb)": {"r²SCAN, whole hole": "534.6 (1.38), 539.2 (0.73)", "r²SCAN, half a hole": "534.8 (1.39), 539.0 (0.91)", "LAK, whole hole": "534.5 (1.29), 539.1 (0.71)"}, "edge_eV": {"r²SCAN, whole hole": 532.15, "r²SCAN, half a hole": 532.01, "LAK, whole hole": 532.12}, "mean_energy_eV": {"r²SCAN, whole hole": 538.47, "r²SCAN, half a hole": 538.68, "LAK, whole hole": 538.45}}, {"O": "atom 92", "neighbours_(and_how_many_O_each_metal_has)": "Ga at 1.85 Å (4 O), In at 2.10 Å (5 O), In at 2.19 Å (6 O)", "initial-state_shift_in_r²SCAN_eV": 0.23, "cross-section_in_Mb_at_every_0.5_eV_from_528_eV": {"r²SCAN, whole hole": "0.00 0.00 0.00 0.00 0.00 0.01 0.04 0.11 0.24 0.46 0.83 1.22 1.27 1.02 0.86 0.71 0.62 0.62 0.68 0.73 0.68 0.60 0.54 0.53 0.51 0.47 0.46 0.45 0.41 0.40 0.38 0.36 0.36 0.36 0.32 0.29 0.28 0.28 0.28 0.29 0.32"}, "peaks_in_eV_(and_Mb)": {"r²SCAN, whole hole": "533.8 (1.31), 537.5 (0.73)", "r²SCAN, half a hole": "534.6 (1.18), 537.4 (0.89)", "LAK, whole hole": "533.7 (1.31), 537.5 (0.69)"}, "edge_eV": {"r²SCAN, whole hole": 532.02, "r²SCAN, half a hole": 531.95, "LAK, whole hole": 532.03}, "mean_energy_eV": {"r²SCAN, whole hole": 538.21, "r²SCAN, half a hole": 538.45, "LAK, whole hole": 538.17}}, {"O": "atom 151", "neighbours_(and_how_many_O_each_metal_has)": "Ga at 1.94 Å (4 O), In at 2.07 Å (4 O), In at 2.19 Å (6 O), In at 2.30 Å (6 O)", "initial-state_shift_in_r²SCAN_eV": 0.88, "cross-section_in_Mb_at_every_0.5_eV_from_528_eV": {"r²SCAN, whole hole": "0.00 0.00 0.00 0.00 0.00 0.00 0.03 0.09 0.21 0.48 0.72 0.80 0.85 1.01 1.01 0.86 0.73 0.77 0.85 0.85 0.80 0.75 0.65 0.61 0.57 0.52 0.48 0.48 0.42 0.35 0.33 0.33 0.29 0.26 0.27 0.29 0.30 0.30 0.30 0.31 0.31"}, "peaks_in_eV_(and_Mb)": {"r²SCAN, whole hole": "534.7 (1.04), 537.2 (0.87)", "r²SCAN, half a hole": "534.8 (0.98), 537.9 (1.04)", "LAK, whole hole": "534.7 (1.00), 537.1 (0.84)"}, "edge_eV": {"r²SCAN, whole hole": 532.09, "r²SCAN, half a hole": 531.93, "LAK, whole hole": 532.05}, "mean_energy_eV": {"r²SCAN, whole hole": 538.33, "r²SCAN, half a hole": 538.55, "LAK, whole hole": 538.32}}, {"O": "atom 79", "neighbours_(and_how_many_O_each_metal_has)": "In at 2.07 Å (5 O), In at 2.11 Å (5 O), In at 2.12 Å (5 O)", "initial-state_shift_in_r²SCAN_eV": -0.42, "cross-section_in_Mb_at_every_0.5_eV_from_528_eV": {"r²SCAN, whole hole": "0.00 0.00 0.00 0.00 0.02 0.07 0.19 0.40 0.72 0.99 1.02 0.87 0.69 0.57 0.50 0.46 0.49 0.54 0.51 0.46 0.46 0.52 0.58 0.70 0.79 0.77 0.68 0.54 0.45 0.42 0.43 0.43 0.42 0.39 0.35 0.31 0.29 0.27 0.27 0.30 0.33"}, "peaks_in_eV_(and_Mb)": {"r²SCAN, whole hole": "532.8 (1.03), 536.5 (0.54), 540.1 (0.79)", "r²SCAN, half a hole": "533.2 (1.10), 536.2 (0.66), 540.5 (0.92)", "LAK, whole hole": "532.8 (1.02), 536.5 (0.51), 540.1 (0.78)"}, "edge_eV": {"r²SCAN, whole hole": 531.17, "r²SCAN, half a hole": 531.07, "LAK, whole hole": 531.12}, "mean_energy_eV": {"r²SCAN, whole hole": 538.31, "r²SCAN, half a hole": 538.45, "LAK, whole hole": 538.28}}, {"O": "atom 116", "neighbours_(and_how_many_O_each_metal_has)": "In at 2.13 Å (5 O), Ga at 2.16 Å (5 O), In at 2.22 Å (5 O), In at 2.27 Å (5 O)", "initial-state_shift_in_r²SCAN_eV": 0.23, "cross-section_in_Mb_at_every_0.5_eV_from_528_eV": {"r²SCAN, whole hole": "0.00 0.00 0.00 0.00 0.01 0.03 0.11 0.31 0.62 0.92 1.07 1.11 0.93 0.68 0.59 0.52 0.49 0.54 0.54 0.49 0.53 0.68 0.79 0.77 0.75 0.66 0.52 0.44 0.39 0.36 0.33 0.31 0.30 0.31 0.33 0.34 0.33 0.31 0.31 0.31 0.31"}, "peaks_in_eV_(and_Mb)": {"r²SCAN, whole hole": "533.4 (1.12), 536.7 (0.55), 539.1 (0.80), 545.5 (0.34)", "r²SCAN, half a hole": "533.3 (1.36), 536.3 (0.68), 539.7 (0.96)", "LAK, whole hole": "533.2 (1.09), 536.7 (0.53), 539.1 (0.75), 545.5 (0.35)"}, "edge_eV": {"r²SCAN, whole hole": 531.38, "r²SCAN, half a hole": 531.22, "LAK, whole hole": 531.32}, "mean_energy_eV": {"r²SCAN, whole hole": 538.14, "r²SCAN, half a hole": 538.23, "LAK, whole hole": 538.12}}, {"O": "atom 93", "neighbours_(and_how_many_O_each_metal_has)": "Ga at 1.81 Å (4 O), In at 2.07 Å (5 O), In at 2.14 Å (6 O)", "initial-state_shift_in_r²SCAN_eV": 0.18, "cross-section_in_Mb_at_every_0.5_eV_from_528_eV": {"r²SCAN, whole hole": "0.00 0.00 0.00 0.00 0.00 0.01 0.03 0.08 0.19 0.40 0.68 0.97 1.12 1.03 0.78 0.69 0.79 0.82 0.78 0.73 0.67 0.65 0.60 0.57 0.59 0.59 0.51 0.47 0.44 0.38 0.35 0.34 0.37 0.38 0.36 0.35 0.36 0.35 0.34 0.35 0.36"}, "peaks_in_eV_(and_Mb)": {"r²SCAN, whole hole": "534.0 (1.12), 536.3 (0.82), 544.2 (0.38)", "r²SCAN, half a hole": "534.0 (1.00), 536.2 (1.00), 540.1 (0.79), 544.2 (0.47)", "LAK, whole hole": "534.1 (1.06), 536.4 (0.78)"}, "edge_eV": {"r²SCAN, whole hole": 532.16, "r²SCAN, half a hole": 532.06, "LAK, whole hole": 532.05}, "mean_energy_eV": {"r²SCAN, whole hole": 538.58, "r²SCAN, half a hole": 538.87, "LAK, whole hole": 538.55}}], "mean_spectrum_of_those_atoms": {"cross-section_in_Mb_at_every_0.5_eV_from_528_eV": {"r²SCAN, whole hole": "0.00 0.00 0.00 0.00 0.01 0.04 0.11 0.26 0.45 0.65 0.82 0.92 0.91 0.84 0.77 0.67 0.61 0.64 0.67 0.68 0.67 0.66 0.65 0.64 0.62 0.56 0.50 0.47 0.44 0.40 0.37 0.34 0.33 0.33 0.32 0.32 0.32 0.32 0.32 0.34 0.35", "r²SCAN, half a hole": "0.00 0.00 0.00 0.01 0.03 0.07 0.15 0.28 0.46 0.66 0.84 0.93 0.90 0.89 0.86 0.78 0.76 0.78 0.81 0.81 0.81 0.82 0.82 0.80 0.76 0.71 0.66 0.61 0.54 0.49 0.45 0.42 0.41 0.39 0.38 0.37 0.36 0.35 0.37 0.39 0.39", "LAK, whole hole": "0.00 0.00 0.00 0.00 0.01 0.05 0.13 0.28 0.46 0.65 0.81 0.90 0.88 0.82 0.74 0.65 0.60 0.62 0.65 0.65 0.63 0.63 0.62 0.62 0.60 0.54 0.49 0.46 0.43 0.39 0.36 0.33 0.32 0.32 0.32 0.31 0.32 0.32 0.32 0.33 0.35"}, "peaks_in_eV_(and_Mb)": {"r²SCAN, whole hole": "533.7 (0.93), 537.3 (0.69)", "r²SCAN, half a hole": "533.5 (0.93), 538.7 (0.82)", "LAK, whole hole": "533.6 (0.91), 537.3 (0.65)"}, "edge_eV": {"r²SCAN, whole hole": 531.48, "r²SCAN, half a hole": 531.4, "LAK, whole hole": 531.41}, "mean_energy_eV": {"r²SCAN, whole hole": 538.33, "r²SCAN, half a hole": 538.5, "LAK, whole hole": 538.3}}, "run_times": ["r²SCAN ground state, with core levels and field gradients, in VASP (168 atoms): 664 s on 16 vCPUs (AMD EPYC).", "r²SCAN single point with a core hole, and its absorption at that density, in VASP, 8 runs (168 atoms): 1,589 to 3,335 s each on 16 vCPUs (AMD EPYC, Intel Xeon).", "r²SCAN single point with half a core hole, and its absorption at that density, in VASP, 8 runs (168 atoms): 1,830 to 2,798 s each on 16 vCPUs (AMD EPYC, Intel Xeon).", "LAK single point with a core hole, and its absorption at that density, in VASP, 8 runs (168 atoms): 1,492 to 3,093 s each on 16 vCPUs (AMD EPYC).", "LAK ground state, with core levels and field gradients, in VASP (168 atoms): 1,365 s on 16 vCPUs (AMD EPYC)."]}